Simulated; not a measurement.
{"formula": "NaGe3P3", "space_group": "Pmc2_1", "property": "Bader charges", "method": {"name": "r²SCAN, with Bader's analysis of the density", "program": "our DFT code", "known_error": "In our tests on over 100 crystals, our DFT code's and VASP's mean charges of an element differed by 0.01 e in the median, and by about 0.3 e at most, in perchlorates, where our DFT code's match a calculation with all the electrons."}, "notes": ["Sites are numbered by element in the order of the structure's list, and are given only where an element's atoms differ by 0.05 e or more.", "A Bader charge is not an oxidation state: in a salt it's usually smaller, and in an alloy it also counts how the atoms share the space.", "Our own script averages the atoms' charges, and gives any maximum of the density on a bond between two like atoms of a non-metal or metalloid to those atoms.", "The remaining notes are on the crystal's structure and ground state.", "The gap in r²SCAN is typically 20 to 30% too narrow, by our tests."], "values": {"mean_charges_e": {"Na": 0.85, "Ge": 0.47, "P": -0.76}, "charges_of_unlike_sites_e": {"Ge1": 0.24, "Ge2": 0.46, "Ge3": 0.73, "P1": -0.67, "P2": -0.85, "P3": -0.75}, "mean_basin_volumes_Å3": {"Na": 10.4, "Ge": 20.8, "P": 28.9}}, "structure": {"cell": {"a": 3.63, "b": 8.412, "c": 10.444}, "sites": [["Na", "2a", 0, 0.1345, 0], ["Ge", "2a", 0, 0.2053, 0.2854], ["Ge", "2a", 0, 0.502, 0.8508], ["Ge", "2b", 0.5, 0.317, 0.5853], ["P", "2a", 0, 0.2725, 0.7209], ["P", "2b", 0.5, 0.129, 0.4226], ["P", "2b", 0.5, 0.434, 0.9875]], "relaxed_in": "r²SCAN", "starting_structure": "a measured one from the Crystallography Open Database"}, "ground_state": {"method": "r²SCAN", "program": "our DFT code", "energy_above_hull_meV_per_atom": 0, "magnetic_order": "none"}, "run_times": {"this_property": ["Our DFT code, r²SCAN single point with Bader charges (14 atoms, 120 k-points): 27 s on 4 vCPUs (AMD EPYC)."]}}